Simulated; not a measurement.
{"formula": "Li3Zn2SbO6", "space_group": "C2/m", "property": "spin–orbit splittings at the band edges", "method": {"name": "r²SCAN with spin–orbit coupling", "program": "dft", "known_error": "In our tests on 11 semiconductors with no atom heavier than tellurium, r²SCAN's split-off energies were typically 5% under the measured ones (in Carrier and Wei, arXiv:cond-mat/0403409), while its gaps are usually too narrow, and its spin splittings have had only one test against measurement (Sakano et al., arXiv:1205.3005)."}, "notes": ["The bands, and so the gap, were made self-consistent with spin–orbit coupling, with no atom moved.", "The crystal has an inversion, which with time reversal keeps every level twofold, so no band's spins are split.", "Coordinates of k are in the reciprocal axes of the conventional cell.", "The remaining notes are on the crystal's structure and ground state.", "The gap in r²SCAN is typically 20 to 30% too narrow, by our tests."], "values": {"r²SCAN_gap_without_the_coupling_eV": 3.38, "r²SCAN_gap_with_the_coupling_eV": 3.38, "valence_top_at": "near k = (0.38, 0, −0.62)", "conduction_bottom_at": "Γ", "valence_spin_splitting_meV": 0, "valence_spin_splitting_coefficient_α_eV_Å": 0, "conduction_spin_splitting_meV": 0, "conduction_spin_splitting_coefficient_α_eV_Å": 0}, "structure": {"cell": {"a": 5.246, "b": 9.035, "c": 5.181, "beta": 110.21}, "sites": [["Li", "2a", 0, 0, 0], ["Li", "4g", 0, 0.329, 0], ["Zn", "4h", 0, 0.1664, 0.5], ["Sb", "2d", 0, 0.5, 0.5], ["O", "4i", 0.263, 0, 0.7284], ["O", "8j", 0.235, 0.3425, 0.7356]], "relaxed_in": "r²SCAN", "starting_structure": "a calculated one from the Materials Project"}, "ground_state": {"method": "r²SCAN", "program": "dft", "energy_above_hull_meV_per_atom": 13, "magnetic_order": "none"}, "notes_on_the_results": {"notes": ["Without the coupling, neither edge is a threefold level that lies clear of the other bands, so no split-off energy is given."]}, "run_times": {"this_property": ["r²SCAN+SOC single point with band energies (12 atoms, 100 k-points, with a search for the band edges over many further k-points): 10 s on 16 vCPUs (AMD EPYC)."]}}